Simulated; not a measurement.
{"reaction": "Fe(acac)3 + NH3 → Fe(NH2)(acac)2 + Hacac", "what": "Exchange of acac in tris(acetylacetonato)iron with NH3, in the gas", "ligands": {"acac": "acetylacetonato", "NH2": "amido"}, "about": "Each species is calculated as one uncharged molecule in vacuum, in its lowest form found, whatever its form in a real solid, liquid or vapour. Molecules are chosen to fill series, and some have never been made.", "series": ["Exchange of acac in M(acac)3 with NH3, in the gas", "Exchange of acac in Fe(acac)3 with a co-reactant, in the gas"], "method": {"program": "The DFT code, in Gaussian basis sets, with all electrons and scalar relativity (X2C).", "structures": "Shapes, conformers and spins were searched with the learned potential OrbMol-v2. The lowest few of each spin were then relaxed in PBE0-D3(BJ), which also gave the harmonic vibrations. That used x2c-TZVPPall on C and H, and the energies' basis on other atoms.", "energies": "Single points on those structures, each with a search for lower electronic states, in x2c-TZVPPall (quadruple zeta from K on) with added diffuse functions, and with no counterpoise correction. Open shells are unrestricted, and so is a singlet where that lowers it. Each species has the spin that is lowest in ωB97M-V, which is the main method. ωB97M(2) is a double hybrid. Its second-order term can fail badly for a partly filled d shell, above all in the first row.", "thermal_terms": "An ideal gas at 1 bar, of rigid rotors with PBE0-D3(BJ)'s unscaled harmonic vibrations. The entropy of modes under about 100 cm⁻¹ is damped by Grimme's formula. Only one conformer counts, so entropies and free energies of floppy molecules are rough. All the methods share these terms, and the spin–orbit shift.", "charges_and_bond_orders": "Intrinsic charges and spin populations come from the DFT code's own form of intrinsic atomic orbitals, and bond orders are Wiberg–Mayer indices in similar orbitals.", "spin_orbit_coupling": "Only degenerate radicals' first-order lowering is counted, from their PBE0 orbitals, or for a free atom from the DFT code's built-in PBE atom."}, "check_against_measurements": "This reaction counts as unchecked, as the check had too few cases like it. On 30 measured exchange enthalpies (nearly all the mean, per ligand, of replacing all of a centre's halides, methyls or hydrides with HF or water), ωB97M-V is off by a mean of 5 kJ/mol (11%), and passes the marks that were set beforehand.", "check_of_the_search": "Of 139 random reactions that were searched again, with 2.5 times the effort and other random starts, 0 of 263 species and 2 of 32 saddles came out over 4 kJ/mol lower. The largest fall in a barrier was 41 kJ/mol (13%). The reaction enthalpies moved by a mean of 0.1 kJ/mol (0.04%). That leaves out 1 whose repeat hadn't ended.", "doubts": ["Some of these results are doubtful; see the notes after them."], "products_less_reactants": {"enthalpy_at_298_K_kJ_per_mol": {"ωB97M-V": 96.0, "PBE0-D3(BJ)": 85.9, "r²SCAN-D4": 93.6, "ωB97M(2)": 96.1}, "agreement": "The 4 values agree on its sign. They span 10 kJ/mol, or 11% of ωB97M-V's.", "its_parts_kJ_per_mol": {"ωB97M-V electronic energy": 101.4, "spin–orbit shift": 0.0, "PBE0-D3(BJ) zero-point energy": -2.0, "heating to 298 K": -3.4}, "PBE0-D3(BJ)_entropy_at_298_K_J_per_mol_K": 58, "ωB97M-V_Gibbs_energy_at_1_bar_kJ_per_mol": {"298 K": 79, "500 K": 65, "700 K": 51}, "D3(BJ)_dispersion's_part_of_PBE0's_value_kJ_per_mol": 12.1}, "barrier": {"path": "One step, in the reactant's spin, in which one molecule of the co-reactant binds to the centre, and passes a hydrogen to the leaving ligand's donor atom. No other mechanism was searched, and one may be faster. Any complex of the two reactants isn't calculated here. Where a Lewis acid meets a base such as NH3 or H2O, the barrier from their complex can be higher by 100 kJ/mol or more.", "search": "It's the lowest found in 112 tries with the learned potential OrbMol-v2, refined in PBE0-D3(BJ). Only the potential's own saddle, which lies close by, was followed downhill to both sides.", "check_against_measurements": "This kind of step is unchecked, as the check had no such case. A check on 9 measured activation energies (of β-hydride elimination from alkyls of B, Al and Ga, and of the decay of SiH4, Si2H6 and GeH4) missed its marks, as only 5 gave a saddle in PBE0. With ωB97M-V added for such saddles, 9 of the same cases give one, and ωB97M-V is off by a mean of 10 kJ/mol (6.3%), and most on Si2H6, whose saddle lies under its products. Its changes between like molecules are 83% off, and too few are clear for a verdict.", "notes": ["In enthalpy the saddle lies below the separate products, so parting those takes more than this barrier."], "from_the_separate_reactants_to_the_saddle_without_tunnelling": {"enthalpy_at_298_K_kJ_per_mol": {"ωB97M-V": 81.2, "PBE0-D3(BJ)": 64.3, "r²SCAN-D4": 68.5, "ωB97M(2)": 83.4}, "agreement": "The 4 values agree on its sign. They span 19 kJ/mol, or 24% of ωB97M-V's.", "its_parts_kJ_per_mol": {"ωB97M-V electronic energy": 91.9, "spin–orbit shift": 0.0, "PBE0-D3(BJ) zero-point energy": -6.1, "heating to 298 K": -4.5}, "PBE0-D3(BJ)_entropy_at_298_K_J_per_mol_K": -150, "ωB97M-V_Gibbs_energy_at_1_bar_kJ_per_mol": {"298 K": 126, "500 K": 158, "700 K": 189}, "D3(BJ)_dispersion's_part_of_PBE0's_value_kJ_per_mol": -18.8}, "saddle_in_PBE0-D3(BJ)": {"imaginary_wavenumber_cm⁻¹": 678, "breaking": [{"bond": "N–H", "length_Å": 1.335, "order": 0.4}, {"bond": "Fe–O", "length_Å": 3.61, "order": 0.03}], "forming": [{"bond": "O–H", "length_Å": 1.154, "order": 0.45}, {"bond": "Fe–N", "length_Å": 1.946, "order": 0.56}], "moving_hydrogen's_intrinsic_charge_e": 0.35, "centre's_intrinsic_charge_e": 1.78, "atoms_Å": "Fe 0.000 0.000 0.000; C 3.349 2.238 -1.310; C 1.936 1.753 -1.309; O 1.598 1.068 -0.289; C 1.095 2.044 -2.376; C -0.228 1.596 -2.451; C -1.039 1.857 -3.677; O -0.807 0.947 -1.532; H 4.007 1.368 -1.373; H 3.560 2.743 -0.366; H 3.556 2.905 -2.144; H 1.491 2.617 -3.201; H -2.033 2.205 -3.395; H -1.155 0.903 -4.197; H -0.565 2.573 -4.346; C 1.114 -1.128 3.998; C 0.238 -0.609 2.901; O 0.773 -0.524 1.761; C -1.087 -0.249 3.174; C -1.949 0.252 2.203; C -3.346 0.639 2.568; O -1.640 0.422 0.982; H 1.979 -0.470 4.099; H 0.593 -1.197 4.951; H 1.494 -2.111 3.714; H -1.453 -0.353 4.184; H -3.574 0.439 3.612; H -4.046 0.099 1.927; H -3.484 1.703 2.362; C 4.773 -1.880 -1.572; C 3.342 -1.723 -2.002; O 2.521 -2.293 -1.193; C 3.080 -1.027 -3.162; C 1.841 -0.851 -3.865; C 1.967 -0.135 -5.196; O 0.732 -1.244 -3.509; H 5.474 -1.424 -2.268; H 5.002 -2.944 -1.476; H 4.900 -1.438 -0.581; H 3.953 -0.627 -3.662; H 2.594 0.754 -5.112; H 2.441 -0.799 -5.923; H 0.980 0.137 -5.563; N 0.126 -1.754 -0.835; H 1.404 -2.013 -1.120; H -0.242 -2.533 -0.303; H -0.253 -1.773 -1.777"}}, "repeat_with_ωB97M-V's_structures": {"reaction": {"enthalpy_at_298_K_kJ_per_mol": {"ωB97M-V": 99.8, "PBE0-D3(BJ)": 85.1, "r²SCAN-D4": 99.0, "ωB97M(2)": 101.1}, "change_from_the_first_kJ_per_mol": {"ωB97M-V electronic energy": 0.1, "zero-point energy": 3.9}}, "barrier": {"enthalpy_at_298_K_kJ_per_mol": {"ωB97M-V": 82.9, "PBE0-D3(BJ)": 62.1, "r²SCAN-D4": 70.4, "ωB97M(2)": 86.5}, "change_from_the_first_kJ_per_mol": {"ωB97M-V electronic energy": -0.3, "zero-point energy": 2.2}}}, "rates": {"method": "Transition-state theory for this one path, with no tunnelling or recrossing, for a free precursor molecule in 100 Pa of the co-reactant. It's capped where the step or its reverse would outrun the collisions of hard spheres 5 Å across. Where the two bind by over about 90 kJ/mol, most of the precursor can be held as their complex, and reacts more slowly than this. It's the forward rate alone, in the high-pressure limit, so a small molecule at a reactor's pressure can be far slower, and a surface far faster. The rates aren't checked against measurements, and an error of 10 kJ/mol changes one 8-fold at 300 °C. The methods share their entropies, whose error can be tenfold too, and isn't in the spread.", "200 °C": {"log10_of_the_rate_per_s": {"ωB97M-V": -7.0, "PBE0-D3(BJ)": -5.1, "r²SCAN-D4": -5.6, "ωB97M(2)": -7.2}, "spread_across_methods_in_powers_of_ten": 2.1, "in_ωB97M-V": {"set_by": "the saddle", "ΔH_kJ_per_mol": 82, "log10_of_the_prefactor_of_exp(−ΔH/RT)_per_s": 2.1}}, "300 °C": {"log10_of_the_rate_per_s": {"ωB97M-V": -5.4, "PBE0-D3(BJ)": -3.8, "r²SCAN-D4": -4.2, "ωB97M(2)": -5.6}, "spread_across_methods_in_powers_of_ten": 1.7, "in_ωB97M-V": {"set_by": "the saddle", "ΔH_kJ_per_mol": 83, "log10_of_the_prefactor_of_exp(−ΔH/RT)_per_s": 2.2}}, "400 °C": {"log10_of_the_rate_per_s": {"ωB97M-V": -4.2, "PBE0-D3(BJ)": -2.9, "r²SCAN-D4": -3.2, "ωB97M(2)": -4.4}, "spread_across_methods_in_powers_of_ten": 1.5, "in_ωB97M-V": {"set_by": "the saddle", "ΔH_kJ_per_mol": 84, "log10_of_the_prefactor_of_exp(−ΔH/RT)_per_s": 2.3}}}, "species": [{"species": "Fe(acac)3", "name": "tris(acetylacetonato)iron", "formula": "C15H21FeO6", "spin": "sextet", "⟨S²⟩_in_ωB97M-V": 8.756, "spins_tried": ["doublet", "quartet", "sextet"], "electronic_energies_of_other_low_spins_over_this_one_kJ_per_mol": {"doublet": {"ωB97M-V": 34.7, "PBE0-D3(BJ)": 64.7, "r²SCAN-D4": 13.4, "ωB97M(2)": -22.7}, "quartet": {"ωB97M-V": 64.5, "PBE0-D3(BJ)": 78.9, "r²SCAN-D4": 54.9, "ωB97M(2)": 40.4}}, "starts_relaxed": {"by the learned potential": 102, "by DFT, until clearly higher": 5}, "in_PBE0-D3(BJ)": {"bonds_to_the_centre": [{"ligand": "acac", "count": 3, "binds": "by 2 of its 2 possible donor atoms", "distances_Å": {"Fe–O": [2.007, 2.017]}, "sum_of_those_bonds'_orders": 0.62, "ligand's_intrinsic_charge_e": -0.61}], "angles_degrees": {"O–Fe–O": [87, 89, 91, 93, 94, 175, 176]}, "centre's_charge_e": {"intrinsic": 1.85, "Bader": 2.0}, "centre's_intrinsic_spin_population": 4.28, "dipole_moment_D": 0.39, "highest_filled_level_eV": -6.39, "orbital_gap_eV": 3.95, "zero_point_energy_kJ_per_mol": 890.7, "entropy_at_298_K_J_per_mol_K": 743, "strongest_harmonic_infrared_bands_[cm⁻¹,km/mol]": [[1439, 233], [1449, 339], [1505, 233], [1578, 1184], [1649, 1999]], "atoms_Å": "Fe 0.000 0.000 0.000; C 2.754 3.144 -1.080; C 1.433 2.463 -0.881; O 1.494 1.266 -0.483; C 0.252 3.163 -1.141; C -1.023 2.612 -0.998; C -2.227 3.442 -1.328; O -1.265 1.436 -0.604; H 3.348 2.567 -1.791; H 3.297 3.143 -0.133; H 2.648 4.166 -1.438; H 0.330 4.184 -1.483; H -2.874 3.496 -0.450; H -2.796 2.942 -2.115; H -1.965 4.447 -1.651; C -0.115 0.851 4.225; C -0.517 0.223 2.924; O 0.073 0.668 1.900; C -1.492 -0.778 2.916; C -1.959 -1.395 1.753; C -3.050 -2.419 1.848; O -1.539 -1.156 0.586; H -0.272 1.929 4.163; H -0.668 0.450 5.072; H 0.954 0.690 4.377; H -1.930 -1.069 3.858; H -3.373 -2.591 2.873; H -2.696 -3.356 1.414; H -3.900 -2.088 1.248; C 2.957 -3.119 0.427; C 1.916 -2.276 -0.246; O 1.371 -1.401 0.484; C 1.614 -2.500 -1.592; C 0.653 -1.778 -2.302; C 0.389 -2.115 -3.739; O -0.043 -0.835 -1.829; H 3.384 -3.867 -0.238; H 2.511 -3.612 1.293; H 3.749 -2.468 0.802; H 2.148 -3.283 -2.109; H 1.019 -2.925 -4.100; H -0.661 -2.392 -3.850; H 0.552 -1.225 -4.349"}}, {"species": "NH3", "name": "ammonia", "formula": "H3N", "smiles": "N", "spin": "singlet"}, {"species": "Fe(NH2)(acac)2", "name": "bis(acetylacetonato)(amido)iron", "formula": "C10H16FeNO4", "spin": "sextet", "⟨S²⟩_in_ωB97M-V": 8.761, "spins_tried": ["doublet", "quartet", "sextet"], "electronic_energies_of_other_low_spins_over_this_one_kJ_per_mol": {"quartet": {"ωB97M-V": 40.6, "PBE0-D3(BJ)": 48.3, "r²SCAN-D4": 37.7, "ωB97M(2)": 13.2}, "broken-symmetry doublet (a mixture of spins, with ⟨S²⟩ = 0.86 in ωB97M-V)": {"ωB97M-V": 68.1, "PBE0-D3(BJ)": 86.2, "r²SCAN-D4": 46.6, "ωB97M(2)": 4.0}}, "starts_relaxed": {"by the learned potential": 74, "by DFT, until clearly higher": 4}, "in_PBE0-D3(BJ)": {"bonds_to_the_centre": [{"ligand": "NH2", "count": 1, "distances_Å": {"Fe–N": 1.866}, "bond_order": 0.81, "relaxed_force_constant_N_per_m": 312, "ligand's_intrinsic_charge_e": -0.49}, {"ligand": "acac", "count": 2, "binds": "by 2 of its 2 possible donor atoms", "distances_Å": {"Fe–O": [1.983, 2.004]}, "sum_of_those_bonds'_orders": 0.61, "ligand's_intrinsic_charge_e": -0.63}], "angles_degrees": {"N–Fe–O": [97, 117], "O–Fe–O": [86, 87, 126, 165]}, "centre's_charge_e": {"intrinsic": 1.75, "Bader": 1.86}, "centre's_intrinsic_spin_population": 4.17, "dipole_moment_D": 1.28, "highest_filled_level_eV": -6.3, "orbital_gap_eV": 4.3, "zero_point_energy_kJ_per_mol": 656.4, "entropy_at_298_K_J_per_mol_K": 626, "strongest_harmonic_infrared_bands_[cm⁻¹,km/mol]": [[1450, 314], [1473, 166], [1506, 220], [1579, 872], [1648, 1214]], "atoms_Å": "Fe 0.000 0.000 0.000; N 0.900 -0.989 -1.302; H 1.268 -1.918 -1.168; H 1.086 -0.671 -2.241; C -3.989 -1.332 0.838; C -2.502 -1.240 0.995; O -1.928 -0.389 0.254; C -1.851 -2.060 1.917; C -0.473 -2.009 2.146; C 0.140 -2.901 3.182; O 0.326 -1.241 1.540; H -4.434 -2.067 1.506; H -4.429 -0.351 1.028; H -4.221 -1.592 -0.197; H -2.444 -2.751 2.498; H 0.904 -3.522 2.710; H 0.645 -2.284 3.927; H -0.594 -3.537 3.672; C 2.251 3.242 1.675; C 1.304 2.557 0.739; O 1.062 1.343 1.001; C 0.752 3.266 -0.329; C -0.165 2.708 -1.224; C -0.735 3.553 -2.324; O -0.577 1.515 -1.178; H 2.413 4.286 1.415; H 3.205 2.711 1.665; H 1.858 3.175 2.692; H 1.030 4.301 -0.456; H -0.349 4.570 -2.312; H -0.508 3.087 -3.285; H -1.822 3.573 -2.228"}}, {"species": "Hacac", "name": "acetylacetone (enol)", "formula": "C5H8O2", "smiles": "CC(=O)/C=C(/C)O", "spin": "singlet"}], "notes_on_the_results": {"doubts": ["The methods disagree on the spin of Fe(acac)3: the doublet is lower in ωB97M(2). Every value is for the sextet."]}, "run_times": ["search over shapes, conformers and spins, with the learned potential OrbMol-v2, 4 runs (4 to 43 atoms): 11 to 1,501 s each on 4 vCPUs (AMD EPYC).", "PBE0-D3(BJ) relaxations and vibrations, in the DFT code (43 atoms): 5,904 s on 32 vCPUs (AMD EPYC).", "single points in four functionals, with PBE0's charges and bond orders, in the DFT code, 7 runs (43 to 47 atoms): 356 to 680 s each on 32 vCPUs (AMD EPYC).", "PBE0-D3(BJ) relaxations and vibrations, in the DFT code, 2 runs (4 to 15 atoms): 7 to 47 s each on 4 vCPUs (AMD EPYC).", "single points in four functionals, with PBE0's charges and bond orders, in the DFT code, 4 runs (4 to 15 atoms): 7 to 73 s each on 4 vCPUs (AMD EPYC).", "PBE0-D3(BJ) relaxations and vibrations, in the DFT code (32 atoms): 3,182 s on 16 vCPUs (AMD EPYC).", "single points in four functionals, with PBE0's charges and bond orders, in the DFT code, 4 runs (32 atoms): 312 to 657 s each on 16 vCPUs (AMD EPYC).", "search for the saddle point, with the learned potential OrbMol-v2, 2 runs (47 atoms): 4,666 to 4,748 s each on 4 vCPUs (AMD EPYC).", "PBE0-D3(BJ) saddle search and vibrations, in the DFT code (47 atoms): 1,536 s on 32 vCPUs (Intel Xeon).", "ωB97M-V relaxation and vibrations, in the DFT code, 2 runs (32 to 43 atoms): 706 to 1,287 s each on 32 vCPUs (AMD EPYC, Intel Xeon).", "ωB97M-V relaxation and vibrations, in the DFT code (4 atoms): 12 s on 4 vCPUs (AMD EPYC).", "ωB97M-V relaxation and vibrations, in the DFT code (15 atoms): 200 s on 8 vCPUs (Intel Xeon).", "ωB97M-V saddle search, relaxations and vibrations, in the DFT code (43 atoms): 237 s on one H100."]}